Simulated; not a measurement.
{"material": "amorphous Si₉₅Ca₅ oxynitride with 52% N", "nominal_atomic_percent": {"Ca": 1.96, "N": 31.59, "O": 29.16, "Si": 37.29}, "how_its_cells_were_made": "The learned potential PET-MAD-S 1.6 cooled 6 melts of about 102 atoms (starting temperature 3900 to 4200 K) at 86 to 92 K/ps, with its pressure corrected to DFT's, to 45% of their starting temperature, and then to 300 K in a few ps. VASP, in r²SCAN+rVV10 without spin, then relaxed each glass's atoms and volume at 0 K. Springs kept the hot anions from pairing. So fast a quench leaves more disorder than a real glass has, and the composition may really crystallise or unmix.", "cells": 6, "density": {"method": "The volume that VASP's r²SCAN+rVV10 gave after the learned potential's quench.", "known_error": "It was 4% from the measured density (root mean square) in 45 oxide glasses and dense films.", "g_per_cm3": 2.84}, "thermal_conductivity": {"method": "Calculated by the harmonic theory of Allen and Feldman, in r²SCAN+rVV10 without spin, by our plane-wave PAW DFT code. That relaxed each cell's atoms again at its volume, to 0.003 eV/Å, and found its force constants by perturbation theory, at 500 eV and Γ. They were interpolated to 4×4×4 wavevectors, with the long-ranged forces of the Born charges. A mode's diffusivity sums its couplings to the others by the heat flux, and we gave that sum's delta function a Gaussian's standard deviation of 1.6 to 1.7 meV, which is four spacings of the lower half of the modes. The modes have Bose–Einstein statistics, and the structure is frozen at every temperature. Anharmonicity, the long free paths of sound waves, any electrons' heat and a film's interfaces are left out.", "known_error": "It usually reads low, and it failed its check on films. For about 55 bulk oxide glasses at room temperature, it gave a median 0.8 of the measured value, and 0.65 to 1.1 for eight in ten. About a quarter of those were measured as diffusivities, which we multiplied by our own heat capacities. For 19 oxide and nitride films the median was 0.8 too, but that range was 0.5 to 1.6, and it predicted the changes between one laboratory's films no better than assuming none. In–Zn and In–Ga–Zn oxides read 0.45 to 0.75, and no oxide of Hf or Zr could be checked. Other temperatures are nearly unchecked, and the cold values can be much lower still, as Si₃N₄'s was at 100 K.", "numerical_tests": "In tests on three to fourteen oxide cells each, other k-points, a higher cutoff or HSE06 moved the value at 300 K by under 2%. Twice the atoms moved Al₂O₃'s by 2%, and SiO₂'s by −1 ± 8%. VASP's force constants, with our own sum, agreed within 3% in two cells.", "cautions": ["Some of these results are doubtful; see the notes after them."], "at_300_k_w_per_m_k": 1.14, "its_standard_error_over_the_cells": 0.02, "by_cell_at_300_k_w_per_m_k": {"1": 1.18, "2": 1.06, "3": 1.1, "4": 1.19, "5": 1.13, "6": 1.19}, "thermal_diffusivity_at_300_k_mm2_per_s": 0.572, "by_temperature_w_per_m_k": {"100 K": 0.445, "150 K": 0.696, "200 K": 0.888, "250 K": 1.03, "300 K": 1.14, "400 K": 1.29, "500 K": 1.39, "600 K": 1.45}, "notes_on_the_results": {"cautions": ["In cells 1, 2, 4, 5 and 6, halving or doubling the Gaussian changes the value at 100 K by 10 to 15%."]}}, "minimum_thermal_conductivity": {"method": "Cahill and Pohl's formula, for comparison, with the speeds of sound from Voigt's averages of VASP's r²SCAN+rVV10 elastic constants. For those a learned potential proposed how the ions follow a strain.", "known_error": "For about 75 oxides and nitrides, the value at 300 K was a median 1.0 times the measured one, and 0.7 to 1.6 for eight in ten. Such cells' Young's moduli average about a fifth under the measured ones, so the speeds are probably a tenth low.", "longitudinal_and_transverse_speeds_km_per_s": [8.52, 4.94], "at_300_k_w_per_m_k": 1.4, "at_high_temperature_w_per_m_k": 2.0}, "thermodynamics": {"method": "Our harmonic sums over the same r²SCAN+rVV10 modes of our DFT code, at constant volume.", "known_error": "They weren't checked against measurements. They leave out anharmonicity, expansion, the glass transition and the configurational entropy.", "heat_capacity_j_per_g_k": {"100 K": 0.197, "150 K": 0.348, "200 K": 0.484, "250 K": 0.602, "300 K": 0.702, "400 K": 0.853, "500 K": 0.953, "600 K": 1.02}, "vibrational_entropy_at_300_k_j_per_k_and_mole_of_atoms": 11.6, "zero_point_energy_mev_per_atom": 107.0}, "vibrations": {"method": "Our sums over the same harmonic r²SCAN+rVV10 modes and Allen–Feldman diffusivities of our DFT code, with the cells pooled. A participation ratio is 1 where all atoms share a mode's energy equally.", "known_error": "They weren't checked against measurements. In four cells of various glasses, VASP's wavenumbers agreed within about 5 cm⁻¹ (root mean square). So small a cell describes the lowest band poorly, and overstates a localised mode's participation ratio.", "columns": ["per cent of the modes", "their mean diffusivity in mm²/s", "per cent of the conductivity at 300 K", "their mean participation ratio at Γ", "per cent of the infrared intensity at Γ, by the Born charges of every cell"], "by_wavenumber_per_cm": {"0 to 100": [2.0, 1.448, 8.9, 0.2, 0.2], "100 to 200": [9.3, 0.801, 21.7, 0.4, 0.7], "200 to 300": [12.1, 0.67, 22.0, 0.46, 1.4], "300 to 400": [13.4, 0.599, 19.5, 0.49, 3.7], "400 to 500": [11.9, 0.489, 12.3, 0.47, 7.2], "500 to 600": [7.5, 0.403, 5.4, 0.4, 5.1], "600 to 700": [7.4, 0.362, 3.9, 0.37, 5.7], "700 to 800": [8.4, 0.242, 2.3, 0.29, 10.6], "800 to 900": [8.3, 0.211, 1.6, 0.24, 23.7], "900 to 1000": [6.9, 0.226, 1.1, 0.19, 18.7], "1000 to 1100": [6.8, 0.258, 0.9, 0.19, 13.1], "1100 to 1200": [4.3, 0.255, 0.4, 0.12, 7.5], "1200 to 1300": [1.5, 0.136, 0.1, 0.04, 2.1], "1300 to 1400": [0.1, 0.019, 0.0, 0.02, 0.2], "1400 to 1500": [0.1, 0.051, 0.0, 0.02, 0.2]}}, "dielectric_response": {"method": "Perturbation theory in r²SCAN+rVV10 by our DFT code, on a shifted 2×2×2 mesh, with the ions' part from the harmonic modes at Γ. One soft mode can dominate that part in a cell, so these are medians over every cell.", "known_error": "These weren't themselves checked against measurements. In 356 oxide cells both constants were a median 2% above those of a method in VASP, whose static constant erred by about 25% against measured oxides. That one was 1.6 to 1.8 times too high for five of nine films with much La or Zr, and only 0.4 to 0.6 of the four highest measured constants, those of Nb₂O₅, SrTa₂O₆, LaLuO₃ and a bismuth borate.", "electronic_dielectric_constant": 3.23, "static_dielectric_constant": 6.98, "mean_born_charges_e": {"Ca": 2.44, "N": -2.24, "O": -1.89, "Si": 3.25}}, "run_times": ["r²SCAN+rVV10 relaxation, perturbation theory with a field and Allen–Feldman sums in our DFT code, 6 runs (99 to 102 atoms): 266 to 442 s each on 16 vCPUs (AMD EPYC)."]}